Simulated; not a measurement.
{"formula": "NiCoFeO4", "space_group": "Imma", "property": "band gap and magnetic moments under pressure", "method": {"name": "r²SCAN+U (U = 2.4 eV on Ni, 2.3 eV on Co and 2.5 eV on Fe), from cells of slightly less and more volume with the shape and atoms relaxed, at 0 K", "program": "dft", "known_error": "In our tests of r²SCAN on nine mostly stiff crystals without moments, the gap's dE/d ln V was on average 1.0 eV from the measured one and its dE/dP 7 meV per GPa, though a soft crystal's error per GPa can be many times that, and those tests say nothing of a magnet's slopes."}, "notes": ["The remaining notes are on the crystal's structure and ground state.", "In our tests on oxides, the gap in r²SCAN with a U missed measured ones by 0.5 eV on average, and was about as often too wide as too narrow.", "r²SCAN+U can choose the wrong magnetic order, or give one to a crystal that really has none."], "caution": "Some of these results are doubtful; see the notes after them.", "values": {"gap_slope_with_pressure_meV_per_GPa": -5.2, "gap_slope_with_log_volume_eV": 1.04, "least_direct_gap_slope_with_log_volume_eV": 0.17, "log_moment_slope_with_log_volume": 1.01, "hydrostatic_bulk_modulus_GPa": 200}, "structure": {"cell": {"a": 5.782, "b": 5.772, "c": 8.254}, "sites": [["Ni", "4a", 0, 0, 0], ["Co", "4c", 0.25, 0.25, 0.25], ["Fe", "4e", 0, 0.25, 0.6164], ["O", "8h", 0, 0.0245, 0.248], ["O", "8i", 0.2411, 0.25, 0.018]], "relaxed_in": "r²SCAN+U (U = 2.4 eV on Ni, 2.3 eV on Co and 2.5 eV on Fe)", "starting_structure": "a guess, made by putting other elements into another crystal's structure, and relaxing or resizing it with learned potentials"}, "ground_state": {"method": "r²SCAN+U", "program": "dft", "energy_above_hull_meV_per_atom": 12, "band_gap_eV": 1.56, "magnetic_order": "ferrimagnetic"}, "notes_on_the_results": {"notes": ["With 2% less and more volume (steps of 0.02 in ln V), and the shape and atoms relaxed, in the same magnetic order, the pressure changes by +4.17 and −3.85 GPa, which is a bulk modulus of 200 GPa. Each 1% of volume changes a by 0.34%, b by 0.36% and c by 0.30%.", "The r²SCAN+U gap changes by −23 meV when squeezed and by +19 meV when stretched, so dE/d ln V is 1.04 eV and dE/dP is −5.2 meV per GPa.", "The least direct gap changes by −6 meV when squeezed and by +1 meV when stretched, so its dE/d ln V is 0.17 eV and its dE/dP is −0.9 meV per GPa. The two sides differ, so that slope is rough.", "The integral of the spin density's size, which is 0.97 μB per atom, changes by −2.26% when squeezed and by +1.77% when stretched, so d ln m/d ln V is 1.01. The net moment doesn't change.", "A slope of under 1 eV in the volume is within the method's error, so even its sign is unsure."]}, "run_times": {"this_property": ["r²SCAN+U relaxation in a fixed cell, 7 runs (14 atoms, 300 k-points, spin-polarised): from 24 s (1 step) to 54 s (4 steps) on 16 vCPUs (AMD EPYC), summing to 4.8 min.", "r²SCAN+U single point with band energies, 3 runs (14 atoms, 300 k-points, bands at 75 k-points, spin-polarised): 17 to 27 s each on 16 vCPUs (AMD EPYC), summing to 66 s.", "Together these used 95 vCPU-minutes."]}}